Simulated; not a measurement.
{"formula": "NaVO3", "space_group": "C2/c", "property": "relaxed structure and ground state", "method": {"name": "r²SCAN", "program": "dft", "in_general": "The crystal is relaxed with density functional theory in a plane-wave PAW code, using r²SCAN, a meta-GGA functional, with spin. DFT starts from a learned potential's guess (PET-MAD or PET-OMat) where that lies near the starting structure, and from the starting structure too where the guess goes far. A few collinear magnetic orders are tried wherever a moment survives, and the relaxation keeps the starting symmetry unless such an order lowers it. All this is at 0 K, for perfectly ordered crystals, without zero-point energy, spin–orbit coupling, a Hubbard U or long-range dispersion forces.", "caveats": ["It was published in Cc, but has C2/c within 0.1 Å."]}, "structure": {"cell": {"a": 10.615, "b": 9.424, "c": 5.877, "beta": 109.62}, "sites": [["Na", "4e", 0, 0.088, 0.25], ["Na", "4e", 0, 0.7159, 0.25], ["V", "8f", 0.2078, 0.4102, 0.2327], ["O", "8f", 0.1276, 0.1001, 0.6662], ["O", "8f", 0.1434, 0.2513, 0.1738], ["O", "8f", 0.1476, 0.4967, 0.4498]], "relaxed_in": "r²SCAN", "starting_structure": "a measured one from the Crystallography Open Database", "before_relaxation": {"space_group": "Cc", "cell": {"a": 10.494, "b": 9.434, "c": 5.863, "beta": 108.8}, "sites": [["Na", "4a", 0, 0.088, 0], ["Na", "4a", 0, 0.295, 0.5], ["V", "4a", 0.2076, 0.4102, 0.9887], ["V", "4a", 0.2925, 0.0897, 0.5109], ["O", "4a", 0.127, 0.099, 0.414], ["O", "4a", 0.143, 0.252, 0.933], ["O", "4a", 0.147, 0.494, 0.213], ["O", "4a", 0.352, 0.008, 0.292], ["O", "4a", 0.356, 0.247, 0.574], ["O", "4a", 0.373, 0.399, 0.085]]}}, "values": {"volume_Å3_per_atom": 13.84, "density_g_per_cm3": 2.92, "formation_energy_eV_per_atom": -2.502, "cohesive_energy_eV_per_atom": 5.36, "band_gap_eV": 3.62, "least_direct_gap_eV": 3.64, "magnetic_order": "none"}, "measured": ["Measured at an unlisted temperature, in space group Cc: a = 10.494 Å, b = 9.434 Å, c = 5.863 Å and β = 108.80° (Ferroelectrics 9, 49, 1975; COD 1536810). The relaxed volume is 0.8% larger. The relaxed crystal is more symmetric than the measured one: its cell's shape differs by strains of up to 1.1%, and its atoms are displaced by up to 0.10 Å."], "notes_on_the_results": {"notes": ["Relaxed NaVO₃: space group C2/c, 20 atoms in the primitive cell, 13.84 Å³ per atom, 2.92 g/cm³", "The crystal began in space group Cc with 20 atoms in the primitive cell, and ended within 0.03 Å of this higher symmetry.", "Neighbours: Na1 has 6 O (2 at 2.31, 2 at 2.37 and 2 at 2.38 Å) [NaO₆ octahedron, angles 84 to 97°]. Na2 has 6 O (2 at 2.35, 2 at 2.46 and 2 at 2.62 Å). V has 4 O (1 at 1.63, 1 at 1.65 and 2 at 1.80 Å) [VO₄ tetrahedron, uneven bonds, angles 105 to 112°]. O1 has 1 V at 1.65 Å and 3 Na (1 at 2.35, 1 at 2.37 and 1 at 2.38 Å). O2 has 1 V at 1.63 Å and 2 Na at 2.31 and 2.46 Å. O3 has 2 V at 1.80 Å (141° apart) and 1 Na at 2.62 Å. The shortest Na–V distance is 3.18 Å, Na–Na 3.37 Å and V–V 3.39 Å.", "DFT ends in this structure both from the starting structure and from a learned potential's guess.", "Formation energy: −2.502 eV per atom, from bcc Na (space group Im-3m), bcc V (space group Im-3m) and O₂ molecules.", "Cohesive energy: 5.36 eV per atom, from free atoms. The elements' own are Na 1.08, V 4.67, O 2.84. The calculated values leave out spin–orbit coupling, which lowers the cohesive energy of this crystal by 0.01 eV per atom, to 5.35. That estimate has only the changes in the elements' own cohesive energies.", "Magnetism: no moments survive from a start with parallel spins.", "Band gap (r²SCAN): 3.62 eV, indirect, from Γ to a point near k = (0.64, 0.03, −0.19). The least direct gap is 3.64 eV, at a point near k = (0.17, 0, −0.22). Here k is in the reciprocal axes of the conventional cell."]}, "run_times": {"this_calculation": ["r²SCAN single point, 2 runs (20 atoms, 36 k-points, spin-polarised): 20 to 23 s each on 4 vCPUs (Intel Xeon 6975P-C).", "r²SCAN relaxation (20 atoms, 36 k-points, 9 steps): 34 s on 4 vCPUs (Intel Xeon 6975P-C).", "r²SCAN relaxation, 2 runs (20 atoms): 5 s (30 k-points, 5 steps) and 6 s (144 k-points, 2 steps) on 16 vCPUs (AMD EPYC).", "r²SCAN single point with band energies, 2 runs (20 atoms, 36 k-points): 16 s (bands at 34 k-points) and 20 s (bands at 91 k-points) on 4 vCPUs.", "r²SCAN single point with band energies (20 atoms, 36 k-points, bands at 49 k-points): 5 s on 16 vCPUs (AMD EPYC).", "Together these used 12 vCPU-minutes."]}}